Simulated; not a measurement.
{"material": "amorphous Ga₁₇Ge₁₄Se₅₇Te₁₂", "nominal_atomic_percent": {"Ga": 17.0, "Ge": 14.0, "Se": 57.0, "Te": 12.0}, "how_its_cells_were_made": "A learned potential (a NEP) cooled 6 melts of about 100 atoms (starting temperature 1200 K) at 0.7 K/ps, under 0.3 GPa, and another, PET-MAD, annealed them. VASP, in r²SCAN+rVV10 without spin, then relaxed each glass's atoms and volume at 0 K. The melts were cooled under a load, which was chosen to bring six trial glasses near their measured densities. So fast a quench leaves more disorder than a real glass has, and the composition may really crystallise or unmix.", "cell": "Number 3 of 6. One cell's values scatter about the glass's.", "atoms_in_the_cell": {"Ga": 16, "Ge": 14, "Se": 56, "Te": 12}, "structure": {"method": "A learned potential's quench, last relaxed in r²SCAN+rVV10 by our DFT code.", "cubic_cell_side_angstrom": 14.315, "positions_angstrom": {"Ga": [[12.28, 5.57, 0.41], [1.2, 6.51, 1.35], [0.6, 13.43, 12.69], [10.74, 13.76, 3.31], [10.27, 9.98, 2.87], [2.61, 3.13, 9.26], [13.82, 3.3, 2.65], [0.04, 13.84, 2.11], [2.04, 9.31, 6.3], [4.78, 10.45, 6.53], [0.27, 2.82, 13.92], [3.53, 8.99, 9.84], [13.09, 12.81, 9.58], [7.95, 12.8, 2.37], [11.64, 5.15, 11.42], [9.58, 11.6, 14.31]], "Ge": [[7.43, 5.1, 2.29], [3.52, 7.87, 13.08], [10.48, 7.13, 8.76], [6.72, 1.37, 0.83], [11.33, 10.46, 9.35], [2.91, 12.0, 4.0], [9.16, 3.67, 13.4], [8.04, 5.7, 7.65], [1.94, 13.88, 9.56], [5.27, 0.94, 10.33], [5.63, 4.71, 13.54], [2.2, 6.31, 7.94], [5.69, 5.14, 5.73], [3.23, 13.15, 0.92]], "Se": [[0.26, 13.86, 7.95], [5.62, 4.19, 3.52], [12.29, 7.11, 10.25], [5.78, 9.58, 10.71], [13.24, 1.43, 1.06], [4.61, 12.63, 5.5], [10.27, 9.74, 11.4], [9.1, 6.26, 3.36], [5.49, 9.24, 13.0], [0.95, 1.6, 10.46], [4.05, 14.2, 8.52], [1.93, 8.73, 11.6], [10.61, 9.12, 7.53], [11.92, 4.67, 2.53], [8.56, 3.04, 1.38], [6.69, 3.76, 7.4], [1.49, 4.09, 1.34], [9.78, 13.91, 1.04], [6.67, 6.43, 0.48], [1.85, 1.43, 12.7], [7.34, 0.06, 13.2], [5.23, 13.86, 12.3], [4.25, 7.0, 8.75], [7.28, 3.9, 11.99], [12.93, 13.1, 3.82], [6.35, 0.2, 2.83], [2.94, 10.67, 8.19], [3.83, 5.63, 12.3], [0.8, 12.25, 0.44], [3.93, 11.12, 2.1], [3.08, 7.9, 1.06], [4.0, 8.72, 5.09], [11.37, 10.34, 0.81], [9.33, 11.9, 4.18], [7.57, 1.02, 9.57], [10.83, 12.67, 8.74], [9.26, 11.8, 11.95], [6.9, 7.13, 6.11], [7.39, 10.98, 0.95], [0.91, 10.99, 4.94], [13.68, 4.74, 12.82], [1.05, 4.88, 9.36], [0.4, 2.51, 4.67], [8.33, 6.79, 9.75], [2.28, 14.22, 3.11], [10.22, 5.89, 13.39], [13.66, 10.47, 9.62], [12.77, 13.65, 11.83], [13.59, 7.64, 0.35], [0.78, 7.04, 3.7], [11.86, 8.74, 4.26], [0.52, 7.77, 7.26], [6.88, 9.94, 7.58], [10.35, 5.41, 7.12], [2.24, 12.36, 11.29], [4.5, 3.11, 10.7]], "Te": [[10.76, 1.81, 12.57], [9.62, 1.41, 4.68], [7.39, 14.14, 7.33], [3.38, 2.32, 6.91], [4.57, 2.68, 0.48], [10.77, 3.12, 10.15], [12.97, 3.43, 6.25], [11.44, 1.24, 6.72], [3.02, 4.92, 5.75], [8.02, 8.65, 2.59], [7.14, 11.95, 9.06], [13.86, 9.05, 2.8]]}}, "density": {"method": "The volume that VASP's r²SCAN+rVV10 gave after the learned potential's quench.", "known_error": "It was about 4% under the measured density in 32 chalcogenide glasses and films.", "g_per_cm3": 4.58}, "thermal_conductivity": {"method": "Calculated by the harmonic theory of Allen and Feldman, in r²SCAN+rVV10 without spin, by our plane-wave PAW DFT code. That relaxed the cell's atoms again at its volume, to 0.003 eV/Å, and found its force constants by perturbation theory, at 420 eV and Γ. They were interpolated to 4×4×4 wavevectors. The long-ranged forces of the Born charges are left out in this cell, where the filled and empty levels at that k-point, which may be a defect's, lie within 0.5 eV, and the levels there are smeared by 0.05 eV. A mode's diffusivity sums its couplings to the others by the heat flux, and we gave that sum's delta function a Gaussian's standard deviation of 0.41 meV, which is four spacings of the lower half of the modes. The modes have Bose–Einstein statistics, and the structure is frozen at every temperature. Anharmonicity, the long free paths of sound waves, any electrons' heat and a film's interfaces are left out.", "known_error": "It usually reads low, and it failed its check on changes. For about 35 chalcogenide glasses and films at room temperature, it gave a median of about 0.75 of the measured value, and 0.6 to 1.15 for eight in ten. Most bulk selenides read about 0.7, as did Ge₂Sb₂Te₅, the best-measured film, while one laboratory's films and two Te-rich glasses mostly read high. It followed the changes among bulk Ge–Ga–Se glasses, but among like tellurides it did worse than assuming none. Other temperatures are unchecked, and many such glasses soften or crystallise below 600 K.", "at_300_k_w_per_m_k": 0.143, "along_x_y_and_z_at_300_k_w_per_m_k": [0.127, 0.153, 0.149], "by_temperature_w_per_m_k": {"100 K": 0.129, "150 K": 0.137, "200 K": 0.14, "250 K": 0.142, "300 K": 0.143, "400 K": 0.144, "500 K": 0.145, "600 K": 0.145}}, "run_times": ["r²SCAN+rVV10 relaxation, perturbation theory and Allen–Feldman sums in our DFT code (98 atoms): 3,519 s on 16 vCPUs (AMD EPYC)."]}